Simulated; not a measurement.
{"material": "amorphous La₃₁Al₃₀Zr₃₀Nb₉ oxide", "family": "amorphous high-κ oxides", "design": {"base": "Al", "second": "La", "second_percent": 31, "third": "Zr", "third_percent": 30, "fourth": "Nb", "fourth_percent": 9, "nitrogen": 0}, "nominal_atomic_percent": {"Al": 10.95, "La": 11.31, "Nb": 3.28, "O": 63.5, "Zr": 10.95}, "method": "One cell of this glass, which learned potentials quenched from the melt and DFT then relaxed. One cell's values scatter about the glass's. Springs kept the hot anions from pairing. So fast a quench leaves more disorder than a real glass has, and the composition may really crystallise or unmix. VASP then calculated the cells in r²SCAN+rVV10 at one k-point, without spin. A cell counts as relaxed if no force is over 0.15 eV/Å. A learned potential proposes how the ions follow a strain or a field, and directions in which it slides are pinned. That can leave one cell's modulus a fifth too high. The moduli are Voigt's averages, an upper bound. Neighbours are counted within 1.32 times the cation's usual distance to its three nearest anions, and their means are over the cations. The mean bond length averages each kind of bond's median. The formation energy is from the elements' crystals and molecules, whose runs had their own cutoff and k-meshes, with no correction. The electrons' responses are plain r²SCAN's. The spectrum is of independent electrons on a finer mesh, with the empty bands raised by HSE06's shift. Tauc's line is fitted where α is 30,000 to 200,000 per cm, and no gap is given where it ends well below the cells' lowest transitions. The index is at 633 nm, from ε∞ in a finite field, with that spectrum's dispersion.", "check_against_measurements": {"summary": "Against measurements on dense films and bulk glasses of oxides and oxynitrides, this method's mean error, and its root-mean-square error in a change, were: density 1% low and 5% (45 cases); Young's modulus 18% low and 21% (29 cases); index 1% high and 3% (34 cases); dielectric constant κ 3% low and 37% (76 cases); Tauc gap 13% low and 23% (31 cases, and 1 with no value). Over amorphous materials of all sorts, they were 1% high and 2% for 50 bond lengths, and 1% high and 13% for 53 coordination numbers. No formation energy or thermal conductivity was compared.", "properties": {"density": {"bar": "met", "least_change_taken_as_resolved": "12%"}, "Young's modulus": {"bar": "missed, with an error in a change of 21% (23% among films), against a bar of 11% and 64% for predicting no change", "least_change_taken_as_resolved": "26%"}, "refractive index": {"bar": "missed, with an error in a change of 4.1% among films, against a bar of 3.5% and 19% for predicting no change", "least_change_taken_as_resolved": "7%"}, "dielectric constant κ": {"bar": "missed, with an error in a change of 37% (45% among films), against a bar of 15% and 90% for predicting no change", "least_change_taken_as_resolved": "57%"}, "Tauc gap": {"bar": "missed, with an error in a change of 23%, against a bar of 9% and 39% for predicting no change", "least_change_taken_as_resolved": "26%"}, "mean bond length": {"bar": "missed, with an error in a change of 2.7% among films, against a bar of 2% and 22% for predicting no change", "least_change_taken_as_resolved": "4%"}, "mean coordination number": {"bar": "missed, with an error in a change of 13% (15% among films), against a bar of 10% and 69% for predicting no change", "least_change_taken_as_resolved": "17%"}}}, "known_limit": "In the comparison with measurements, five of nine films with much La or Zr had a calculated κ of 1.6 to 1.8 times the measured one, though two of LaLuO₃ had a third too little. So a rise in κ that comes from adding either may not be real.", "atoms_in_the_cell": {"Al": 11, "La": 12, "Nb": 3, "O": 64, "Zr": 11}, "density_g_per_cm3": 5.019, "youngs_modulus_gpa": 86.747, "mean_coordination": 5.865, "mean_bond_length_angstrom": 2.184, "formation_energy_ev_per_atom": -3.52, "static_dielectric_constant": 17.463, "refractive_index": 1.986, "tauc_gap_ev": 4.89, "bulk_modulus_gpa": 96.891, "shear_modulus_gpa": 32.11, "electronic_dielectric_constant": 3.828, "hse06_gap_between_levels_at_gamma_ev": 4.908, "failures": [], "structure_from_the_learned_potential": {"cubic_cell_side_angstrom": 11.239, "positions_angstrom": {"Al": [[7.896, 10.115, 10.027], [0.134, 3.611, 9.06], [10.736, 0.789, 9.96], [3.996, 3.582, 3.558], [7.691, 6.772, 5.492], [6.912, 4.346, 3.403], [3.087, 4.377, 8.574], [2.64, 0.737, 3.184], [5.466, 11.097, 8.263], [5.769, 8.385, 11.144], [0.003, 2.67, 2.948]], "La": [[10.733, 8.417, 11.174], [9.816, 4.492, 0.448], [9.321, 3.987, 5.883], [5.868, 4.289, 0.356], [5.251, 0.31, 0.298], [8.468, 7.166, 2.343], [2.638, 9.788, 5.787], [2.277, 2.48, 0.43], [8.686, 6.647, 8.869], [4.524, 6.847, 4.223], [1.321, 7.038, 8.15], [9.819, 9.753, 7.382]], "Nb": [[10.651, 7.268, 5.126], [8.158, 1.362, 2.794], [5.015, 7.787, 7.719]], "O": [[1.878, 8.124, 11.081], [3.165, 0.11, 1.552], [4.347, 9.087, 0.701], [2.876, 4.931, 3.933], [5.33, 4.211, 2.637], [0.002, 0.457, 8.232], [1.127, 0.424, 10.605], [7.818, 4.857, 1.939], [7.12, 9.419, 0.236], [11.189, 3.419, 4.516], [2.123, 9.282, 8.243], [0.818, 1.116, 2.983], [5.597, 1.015, 6.921], [3.53, 0.617, 4.735], [1.877, 3.395, 9.401], [4.581, 9.096, 4.43], [2.368, 0.635, 7.136], [0.657, 3.83, 1.779], [6.294, 7.726, 6.223], [9.613, 2.517, 2.278], [4.498, 3.48, 8.022], [9.54, 10.762, 10.226], [7.726, 10.557, 6.488], [7.652, 2.86, 4.137], [11.069, 5.731, 6.396], [3.202, 5.929, 9.46], [7.33, 8.289, 4.049], [4.072, 0.141, 9.362], [9.298, 11.116, 2.747], [2.333, 5.057, 7.144], [2.016, 10.069, 3.504], [3.541, 7.45, 6.612], [7.799, 5.496, 6.874], [4.942, 8.333, 9.562], [10.572, 2.519, 10.243], [5.723, 6.154, 8.245], [10.661, 8.078, 8.912], [9.534, 1.452, 5.835], [2.914, 5.135, 0.833], [0.469, 9.757, 1.522], [2.864, 7.385, 2.273], [8.904, 6.822, 0.007], [6.951, 0.292, 4.126], [4.779, 3.263, 5.086], [9.088, 7.773, 6.28], [7.571, 2.869, 7.095], [5.528, 6.71, 0.428], [0.51, 8.364, 6.196], [8.056, 8.842, 8.849], [10.329, 8.504, 3.665], [11.055, 6.426, 1.48], [0.256, 10.907, 5.386], [10.747, 5.183, 9.54], [9.13, 6.088, 4.402], [0.831, 6.288, 4.153], [2.002, 2.7, 5.801], [4.516, 2.486, 11.236], [7.071, 1.549, 1.367], [3.091, 2.408, 2.719], [5.104, 9.738, 7.166], [6.694, 0.029, 9.491], [6.59, 5.737, 4.421], [7.341, 4.385, 9.703], [11.039, 3.174, 7.4]], "Zr": [[2.492, 9.37, 1.602], [3.465, 6.867, 11.203], [2.144, 11.055, 8.949], [1.501, 5.748, 2.267], [1.391, 4.633, 5.472], [6.385, 9.633, 5.127], [7.522, 1.23, 5.925], [3.899, 1.956, 6.221], [0.39, 1.465, 6.404], [6.435, 4.246, 7.966], [11.123, 10.423, 3.375]]}}, "structure_relaxed_by_dft": {"cubic_cell_side_angstrom": 11.221, "positions_angstrom": {"Al": [[7.915, 10.074, 10.042], [0.123, 3.592, 9.075], [10.747, 0.768, 9.973], [4.012, 3.569, 3.619], [7.665, 6.801, 5.483], [6.916, 4.352, 3.414], [3.081, 4.353, 8.578], [2.669, 0.73, 3.194], [5.487, 11.053, 8.239], [5.798, 8.329, 11.118], [0.017, 2.663, 2.979]], "La": [[10.72, 8.38, 11.167], [9.83, 4.503, 0.508], [9.309, 4.012, 5.909], [5.837, 4.28, 0.393], [5.285, 0.31, 0.296], [8.341, 7.164, 2.332], [2.621, 9.792, 5.761], [2.29, 2.465, 0.466], [8.71, 6.606, 8.844], [4.512, 6.863, 4.152], [1.322, 7.035, 8.136], [9.794, 9.753, 7.384]], "Nb": [[10.622, 7.27, 5.103], [8.147, 1.391, 2.797], [4.916, 7.735, 7.596]], "O": [[1.883, 8.107, 11.028], [3.208, 0.126, 1.547], [4.329, 9.088, 0.555], [2.889, 4.932, 3.96], [5.334, 4.185, 2.674], [0.015, 0.45, 8.244], [1.156, 0.401, 10.616], [7.811, 4.832, 1.935], [7.129, 9.384, 0.269], [11.184, 3.361, 4.57], [2.196, 9.236, 8.25], [0.843, 1.12, 2.951], [5.631, 1.023, 6.941], [3.557, 0.616, 4.744], [1.857, 3.391, 9.421], [4.573, 9.105, 4.348], [2.371, 0.629, 7.149], [0.682, 3.825, 1.821], [6.285, 7.771, 6.222], [9.611, 2.547, 2.31], [4.422, 3.338, 8.051], [9.553, 10.722, 10.242], [7.706, 10.551, 6.486], [7.665, 2.892, 4.16], [11.047, 5.74, 6.405], [3.201, 5.886, 9.488], [7.32, 8.324, 4.065], [4.108, 0.104, 9.358], [9.292, 11.136, 2.756], [2.336, 5.05, 7.155], [2.031, 10.069, 3.458], [3.419, 7.538, 6.455], [7.725, 5.526, 6.867], [5.114, 8.044, 9.495], [10.551, 2.498, 10.26], [5.236, 5.922, 7.656], [10.666, 8.074, 8.903], [9.527, 1.449, 5.856], [2.97, 5.107, 0.866], [0.469, 9.761, 1.493], [2.862, 7.4, 2.231], [8.861, 6.809, 0.029], [6.942, 0.334, 4.116], [4.813, 3.256, 5.147], [9.065, 7.769, 6.271], [7.597, 2.877, 7.125], [5.531, 6.722, 0.603], [0.473, 8.383, 6.183], [8.078, 8.807, 8.863], [10.306, 8.502, 3.635], [11.076, 6.393, 1.442], [0.272, 10.919, 5.358], [10.687, 5.159, 9.539], [9.105, 6.085, 4.408], [0.799, 6.25, 4.138], [2.028, 2.703, 5.813], [4.522, 2.469, 0.011], [7.089, 1.588, 1.342], [3.107, 2.41, 2.756], [5.04, 9.735, 7.118], [6.711, 11.205, 9.479], [6.592, 5.79, 4.363], [7.119, 4.596, 9.609], [11.031, 3.182, 7.405]], "Zr": [[2.491, 9.393, 1.54], [3.477, 6.862, 11.206], [2.179, 11.013, 8.959], [1.527, 5.728, 2.273], [1.394, 4.626, 5.489], [6.338, 9.674, 5.116], [7.528, 1.254, 5.933], [3.901, 1.941, 6.275], [0.404, 1.476, 6.405], [6.325, 4.22, 7.857], [11.118, 10.416, 3.354]]}}, "run_times": ["melt and quench on the learned potential PET-MAD-S 1.6 (with VASP's single points, to correct its pressure), 6 runs (101 to 102 atoms): 6,535 to 9,087 s each on 4 vCPUs (AMD EPYC).", "r²SCAN+rVV10 relaxation in VASP, 6 runs (101 to 102 atoms): 554 to 1,739 s each on 16 vCPUs (AMD EPYC, Intel Xeon).", "r²SCAN response to a field in VASP, 4 runs (101 to 102 atoms): 1,739 to 3,474 s each on 16 vCPUs (AMD EPYC, Intel Xeon).", "r²SCAN+rVV10 force constants in VASP, 4 runs (101 to 102 atoms): 651 to 920 s each on 16 vCPUs (AMD EPYC, Intel Xeon).", "r²SCAN+rVV10 elastic constants in VASP, 6 runs (101 to 102 atoms): 1,141 to 1,805 s each on 16 vCPUs (AMD EPYC, Intel Xeon).", "HSE06 levels in VASP, 4 runs (101 to 102 atoms): 187 to 568 s each on 16 vCPUs (AMD EPYC, Intel Xeon).", "r²SCAN optical spectrum in VASP, 4 runs (101 to 102 atoms): 1,106 to 2,032 s each on 16 vCPUs (AMD EPYC)."]}